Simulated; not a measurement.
{"formula": "CdIn4P4S", "space_group": "R3m", "property": "surface energy and band edges", "of": {"face": "(1 0 -1 1)", "terminations": ["half a plane of P, with In at 0.18 Å and S at 0.72 Å beneath it as cut", "half a plane of P, with Cd at 0.54 Å beneath it as cut"]}, "method": {"name": "r²SCAN+rVV10 on a slab", "program": "dft"}, "notes": ["The cut leaves half of one plane on each side, and a face that ends in a whole plane can have very different values.", "The cut breaks 7.1 In–P (2.53 to 2.57 Å) and 2.8 Cd–S (2.59 Å) bonds per nm², for the two new faces together.", "The slab's two sides differ, so its energy and stress are their means, and any pair of numbers is in the order of the terminations.", "The slab is bare and stoichiometric. A learned potential (PET-OMat) chose its cut."], "caution": "Some of these results are doubtful; see the notes after them.", "values": {"mean_surface_energy_J_per_m2": null, "ionisation_energy_eV": null, "electron_affinity_eV": null}, "structure": {"cell": {"a": 4.156, "c": 50.997}, "sites": [["Cd", "3a", 0, 0, 0], ["In", "3a", 0, 0, 0.1988], ["In", "3a", 0, 0, 0.3988], ["In", "3a", 0, 0, 0.5985], ["In", "3a", 0, 0, 0.7988], ["P", "3a", 0, 0, 0.0491], ["P", "3a", 0, 0, 0.2492], ["P", "3a", 0, 0, 0.4491], ["P", "3a", 0, 0, 0.8491], ["S", "3a", 0, 0, 0.6475]], "relaxed_in": "r²SCAN+rVV10", "starting_structure": "a calculated one, made by putting other elements into a structure from the Materials Project or the Crystallography Open Database and relaxing it with the learned potential PET-OMat", "slab": {"atoms": 100, "thickness_A": 18.0, "surface_cell": {"a": 8.31, "b": 17.17, "gamma": 97.0}}}, "ground_state": {"method": "r²SCAN+rVV10", "program": "dft", "energy_above_hull_meV_per_atom": 8, "magnetic_order": "none"}, "notes_on_the_results": {"notes": ["As cut, the slab has an electric field inside, from a polar cut or from charge that passes between its sides, and it wasn't relaxed. Another termination of this face needn't have one. Such a field tilts a slab's levels, and makes its energy depend on its thickness. So its figures are unreliable, and none is given as a value.", "The remaining notes are on the crystal's structure and ground state.", "At its size, the gap in r²SCAN+rVV10 is typically 20 to 40% too narrow, by our tests, and can be under half the real one."], "on_the_method": {"known_error": "None applies, since it gives no value."}}, "run_times": {"this_property": ["The learned potential PET-OMat, first guess at the structure, which DFT may not use (10 atoms): 10 s on 4 vCPUs (AMD EPYC).", "The learned potential PET-OMat, screening and relaxations of candidate slabs, 4 runs (at most 128 atoms): from 50 s (1 face) to 4.3 min (14 faces) on 16 vCPUs (AMD EPYC), summing to 8.6 min.", "r²SCAN+rVV10 relaxation in a fixed cell, 4 runs (cell with vacuum): from 46 s (50 atoms, 6 k-points, 5 steps) to 2.4 min (80 atoms, 8 k-points, 6 steps) on 16 vCPUs (AMD EPYC), summing to 6.1 min.", "r²SCAN+rVV10 single point, 22 runs: from 8 s (10 atoms, 119 k-points) to 9.0 min (100 atoms, 28 k-points, cell with vacuum) on 16 vCPUs (AMD EPYC), summing to 54 min.", "r²SCAN+rVV10 single point (10 atoms, 136 k-points): 27 s on 4 vCPUs (AMD EPYC).", "r²SCAN+rVV10 single point with band energies, 2 runs (80 atoms, cell with vacuum): 3.0 min (7 k-points, bands at 15 k-points) and 3.1 min (8 k-points, bands at 17 k-points) on 16 vCPUs (AMD EPYC).", "r²SCAN+rVV10 single point with band energies (10 atoms, 100 k-points, bands at 1 k-point): 13 s on 4 vCPUs (AMD EPYC).", "HSE06 single point (10 atoms, 100 k-points): 22 s on 16 vCPUs (AMD EPYC).", "HSE06 single point, 2 runs (50 atoms, cell with vacuum): 17 min (3 k-points) and 30 min (4 k-points) on 16 vCPUs (AMD EPYC).", "Together these used 33 vCPU-hours.", "These runs were for 7 cuts of its faces together."]}}